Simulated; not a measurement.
{"formula": "Tc", "space_group": "P6_3/mmc", "property": "relaxed structure and ground state", "method": {"name": "PBE+D3", "program": "dft", "in_general": "The crystal is relaxed with density functional theory in a plane-wave PAW code, using PBE+D3, with spin. That is PBE, a GGA functional, with the D3(BJ) correction for dispersion forces. DFT starts from a learned potential's guess (PET-MAD or PET-OMat) where that lies near the starting structure, and from the starting structure too where the guess goes far. A few collinear magnetic orders are tried wherever a moment survives, and the relaxation keeps the starting symmetry unless such an order lowers it. All this is at 0 K, for perfectly ordered crystals, without zero-point energy, spin–orbit coupling or a Hubbard U."}, "notes": ["Technetium has no stable isotope, so this crystal is radioactive."], "structure": {"cell": {"a": 2.73, "c": 4.368}, "sites": [["Tc", "2c", "1/3", "2/3", 0.25]], "relaxed_in": "PBE+D3", "starting_structure": "a measured one from the Crystallography Open Database", "before_relaxation": {"space_group": "P6_3/mmc", "cell": {"a": 2.74, "c": 4.398}, "sites": [["Tc", "2c", "1/3", "2/3", 0.25]]}}, "values": {"volume_Å3_per_atom": 14.09, "density_g_per_cm3": 11.54, "formation_energy_eV_per_atom": 0.0, "band_gap_eV": 0.0, "magnetic_order": "none"}, "measured": ["Measured at an unlisted temperature: a = 2.740 Å and c = 4.398 Å (Trzebiatowski and Rudzinski, Journal of the Less-Common Metals 6, 244, 1964; COD 1541062). The relaxed volume is 1.4% smaller."], "notes_on_the_results": {"notes": ["Relaxed Tc: space group P6_3/mmc, 2 atoms in the primitive cell, 14.09 Å³ per atom, 11.54 g/cm³", "Neighbours: Tc has 12 Tc (6 at 2.69 and 6 at 2.73 Å) [anticuboctahedron].", "Formation energy: 0.000 eV per atom, from hcp Tc (space group P6_3/mmc).", "Magnetism: no moments. No lower state came from starting with parallel or opposed spins.", "Band gap (PBE+D3): none, so it is a metal. The density of states at the Fermi level, averaged over about 0.1 eV, is 0.93 per eV per atom."]}, "run_times": {"this_calculation": ["PBE+D3 single point, 7 runs: from 1 s (2 atoms, 384 k-points, spin-polarised) to 9 s (4 atoms, 1,280 k-points, spin-polarised, light settings) on 4 vCPUs (AMD EPYC), summing to 30 s.", "PBE+D3 relaxation, 2 runs (2 atoms): 9 s (3,888 k-points, 6 steps) and 30 s (8,640 k-points, 5 steps) on 4 vCPUs.", "PBE+D3 single point with band energies (2 atoms, 1,764 k-points, bands at 502 k-points): 3 s on 4 vCPUs (AMD EPYC).", "s-dftd3, D3 dispersion energies at several volumes (2 atoms): 1 s on 4 vCPUs (AMD EPYC).", "Together these used 4.9 vCPU-minutes."]}}